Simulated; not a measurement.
{"formula": "Sr2EuTl3", "space_group": "P4/mmm", "property": "electric field gradients and quadrupole couplings", "method": {"name": "r²SCAN", "program": "dft", "known_error": "In our tests on 74 crystals, none a known magnet or with a U, 83 quadrupole couplings lay typically 10% from the measured ones, but small ones can be far off, and in four salts with nearly degenerate d orbitals Fe's Mössbauer splittings were mostly 1.6 to 3 times too large."}, "notes": ["The gradients are for atoms at rest. Vzz is the tensor's principal value of largest size. A coupling is the size of eQVzz/h, for the isotope's tabulated quadrupole moment Q (Stone, IAEA, INDC(NDS)-0833, 2021). A site's number counts its element's sites in the structure's order.", "Spin–orbit coupling is left out, which can move the gradients at and beside Eu and Tl. In our tests it moved some heavy elements' by next to nothing, and Bi's in Bi₂Se₃ by over half.", "We haven't compared a gradient at Eu with measurement, so the known error doesn't cover it.", "The gradients are those of the magnetic state, whose order, uneven filling of the orbitals or slight distortion can give a site a gradient or an asymmetry that the structure's symmetry forbids. Where it makes a site's atoms differ, the largest is given. An NQR line leaves out the hyperfine field of that order, which would split it.", "The remaining notes are on the crystal's structure and ground state.", "r²SCAN puts Eu's filled 4f levels too high, which narrows the gap of a compound of divalent Eu or closes it, and its volume can be 5% too small.", "r²SCAN can choose the wrong magnetic order in a metal."], "caution": "Some of these results are doubtful; see the notes after them.", "structure": {"cell": {"a": 4.024, "c": 12.111}, "sites": [["Sr", "2g", 0, 0, 0.3295], ["Eu", "1a", 0, 0, 0], ["Tl", "1d", 0.5, 0.5, 0.5], ["Tl", "2h", 0.5, 0.5, 0.1586]], "relaxed_in": "r²SCAN", "starting_structure": "a guess, made by putting other elements into another crystal's structure, and relaxing or resizing it with learned potentials"}, "values": {"sites": {"Sr": {"Vzz_1e21_V_per_m2": -0.51, "asymmetry": 0.19, "isotope": "87Sr", "quadrupole_coupling_size_MHz": 3.75, "highest_NQR_line_MHz": 0.623}, "Eu": {"Vzz_1e21_V_per_m2": 1.5, "asymmetry": 0.02, "Vzz_axis": "along c", "isotope": "151Eu", "quadrupole_coupling_size_MHz": 32.8, "highest_NQR_line_MHz": 9.83}, "Tl1": {"Vzz_1e21_V_per_m2": null}, "Tl2": {"Vzz_1e21_V_per_m2": 1.34, "asymmetry": 0.29}}}, "ground_state": {"method": "r²SCAN", "program": "dft", "energy_above_hull_meV_per_atom": 2, "magnetic_order": "antiferromagnetic"}, "notes_on_the_results": {"notes": ["In 10²¹ V/m², Vzz comes out as −3.45 (asymmetry 0.08) at Tl1. That isn't given as a value, since it changes much with the k-points.", "At Eu, a coarser mesh of k-points changes the gradient by 6%.", "At Sr and Tl2, a coarser mesh of k-points may change the gradient by up to a quarter, or by 0.04 × 10²¹ V/m² where it is small.", "We haven't compared a gradient at Tl2 with measurement, so the known error doesn't cover it."]}, "run_times": {"this_property": ["r²SCAN single point with electric field gradients, 2 runs (12 atoms, spin-polarised): 18 s (216 k-points) and 55 s (480 k-points) on 16 vCPUs."]}}